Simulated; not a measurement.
{"formula": "TiCoP", "space_group": "Pnma", "property": "electric field gradients and quadrupole couplings", "method": {"name": "r²SCAN", "program": "dft", "known_error": "In our tests on 74 crystals, 83 quadrupole couplings of various elements lay typically 10% from the measured ones, and within 25% four times in five, though small ones can be far off."}, "notes": ["The gradients are for atoms at rest. Vzz is the tensor's principal value of largest size. A coupling is the size of eQVzz/h, for the isotope's tabulated quadrupole moment Q (Stone, IAEA, INDC(NDS)-0833, 2021)."], "caution": "Some of these results are doubtful; see the notes after them.", "structure": {"cell": {"a": 6.001, "b": 3.532, "c": 6.789}, "sites": [["Ti", "4c", 0.0234, 0.25, 0.1791], ["Co", "4c", 0.1388, 0.25, 0.5627], ["P", "4c", 0.2678, 0.25, 0.8795]], "relaxed_in": "r²SCAN", "starting_structure": "a calculated one from the Materials Project"}, "values": {"sites": {"Ti": {"Vzz_1e21_V_per_m2": -2.26, "asymmetry": 0.03, "isotope": "49Ti", "quadrupole_coupling_size_MHz": 13.5, "highest_NQR_line_MHz": 2.89}, "Co": {"Vzz_1e21_V_per_m2": 1.43, "asymmetry": 0.71, "Vzz_axis": "towards a neighbouring P", "isotope": "59Co", "quadrupole_coupling_size_MHz": 14.6, "highest_NQR_line_MHz": 2.96}, "P": {"Vzz_1e21_V_per_m2": 1.62, "asymmetry": 0.26}}}, "ground_state": {"method": "r²SCAN", "program": "dft", "energy_above_hull_meV_per_atom": 0, "magnetic_order": "none"}, "notes_on_the_results": {"notes": ["By Löwdin's projections, Co's d orbitals hold 8.04 electrons, and dxy + dx²−y² − (dxz + dyz)/2 − dz² is +0.05, with z along the axis of Vzz. These counts move charge from anions to cations, so they compare only between sites with like neighbours, and to about 0.03 electron. A positive imbalance makes Vzz more positive, but uneven p orbitals, which aren't counted, often outweigh it.", "At Ti and P, a coarser mesh of k-points may change the gradient by up to a quarter, or by 0.04 × 10²¹ V/m² where it is small."]}, "run_times": {"this_property": ["r²SCAN single point with electric field gradients (12 atoms, 1,274 k-points): 19 s on 16 vCPUs (AMD EPYC).", "r²SCAN single point with electric field gradients (12 atoms, 600 k-points): 18 s on 4 vCPUs (AMD EPYC).", "r²SCAN single point (12 atoms, 600 k-points): 25 s on 4 vCPUs (AMD EPYC).", "Together these used 7.9 vCPU-minutes."]}}